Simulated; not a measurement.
{"formula": "LaAcCr2O8", "space_group": "I-4m2", "property": "effective masses", "method": {"name": "r²SCAN+U without spin–orbit coupling or phonons, as the bare bands' conductivity masses, averaged over each edge's carriers at 300 K", "program": "The DFT code and BoltzTraP2 26.3.1"}, "notes": ["A carrier's mass is the harmonic mean over directions.", "The distance to the next band is the least at one k-point, among the states within 0.1 eV of the edge.", "A density-of-states mass is that of one band with both spins which would hold as many carriers.", "The moments are held in their order, which a real crystal may have lost at 300 K. Another order, even of nearly the same energy, can halve or double a heavy mass.", "Values are capped at 50 mₑ. A heavier mass is only rough, and the interpolation's noise can make it far too light.", "These masses can depend strongly on the U, and with the same U two codes differed by a quarter in one of our tests. Real carriers in such a crystal may hop as small polarons, which are left out.", "Coordinates of k are in the reciprocal axes of the conventional cell.", "The remaining notes are on the crystal's structure and ground state.", "r²SCAN+U can choose the wrong magnetic order, or give one to a crystal that really has none."], "caution": "Some of these results are doubtful; see the notes after them.", "values": {"electron_mass_mₑ": 3.5, "electron_masses_by_direction_mₑ": {"in the ab plane": "over 50", "along c": 1.2}, "electron_density_of_states_mass_mₑ": 9.3, "effective_density_of_conduction_states_at_300_K_per_cm3": 7.1e+20, "conduction_bottom_at": "zone-boundary point k = (1, 0, 0)", "distance_to_the_next_conduction_band_of_its_spin_eV": 0.8, "distance_to_the_conduction_bottom_of_the_other_spin_eV": 0.01, "hole_mass_mₑ": 4.4, "hole_masses_by_direction_mₑ": {"in the ab plane": 4.3, "along c": 4.8}, "hole_density_of_states_mass_mₑ": 2.6, "effective_density_of_valence_states_at_300_K_per_cm3": 1e+20, "valence_top_at": "zone-boundary point k = (1, 0, 0)", "distance_to_the_next_valence_band_of_its_spin_eV": 2.23, "distance_to_the_valence_top_of_the_other_spin_eV": 0.08}, "structure": {"cell": {"a": 7.527, "c": 6.588}, "sites": [["La", "2a", 0, 0, 0], ["Cr", "2b", 0, 0, 0.5], ["Cr", "2c", 0, 0.5, 0.25], ["Ac", "2d", 0, 0.5, 0.75], ["O", "8i", 0.1706, 0, 0.3311], ["O", "8i", 0.325, 0, 0.9134]], "relaxed_in": "r²SCAN+U (U = 1 eV on Cr)", "starting_structure": "a calculated one from the Alexandria database"}, "ground_state": {"method": "r²SCAN+U", "program": "dft", "energy_above_hull_meV_per_atom": 24, "magnetic_order": "ferrimagnetic"}, "notes_on_the_results": {"notes": ["Electrons, whose edge lies at the zone-boundary point k = (1, 0, 0): 59 mₑ in the ab plane and 1.22 along c, with a harmonic mean of 3.52. Their density-of-states mass, that of one band with both spins which would hold as many carriers as all their valleys do, is 9.32 mₑ. At the edge's own wavevector, the next band of its spin lies 0.86 eV higher. Among the states within 0.1 eV of the edge, that vertical distance falls to about 0.80 eV. The other spin's edge lies about 0.01 eV higher.", "The gap of these bands, 0.49 eV, is well under HSE06's, 2.22, but HSE06 can overstate the gaps of such compounds, so either may be the nearer.", "The real crystal may be a metal, without these band edges.", "The remaining notes are on the crystal's structure and ground state.", "Its opposed Cr moments are equal, as in an antiferromagnet, and it counts as ferrimagnetic only because no symmetry relates their sites.", "In our tests on oxides of tetravalent or pentavalent Cr, so narrow a gap in r²SCAN with a U was typically a quarter of HSE06's. So it may be several times too narrow, though the only one that we could set against measurement was too wide."], "on_the_method": {"known_error": "We have no test on magnets or on bands as narrow as its electrons' and holes', whose masses depend strongly on the functional and the U, and whose real carriers often hop as small polarons."}}, "run_times": {"this_property": ["r²SCAN+U single point with band energies, 5 runs (12 atoms, 6×6×6 k-mesh, spin-polarised): from 36 s (bands at 36 k-points) to 83 s (bands at 320 k-points) on 16 vCPUs (Intel Xeon), summing to 5.5 min.", "BoltzTraP2, band interpolation and Boltzmann transport (12 atoms, 4 bands, 434 irreducible k-points): 5 s on 4 vCPUs (AMD EPYC).", "Together these used 89 vCPU-minutes."]}}